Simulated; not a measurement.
{"formula": "RhPdPt14", "space_group": "Amm2", "property": "electric field gradients and quadrupole couplings", "method": {"name": "r²SCAN", "program": "dft", "known_error": "In our tests on 74 crystals, none a known magnet or with a U, 83 quadrupole couplings lay typically 10% from the measured ones, but small ones can be far off, and in four salts with nearly degenerate d orbitals Fe's Mössbauer splittings were mostly 1.6 to 3 times too large."}, "notes": ["Spin–orbit coupling is left out, which can move the gradients at and beside Pt. In our tests it moved some heavy elements' by next to nothing, and Bi's in Bi₂Se₃ by over half.", "The gradients are those of the magnetic state, whose order, uneven filling of the orbitals or slight distortion can give a site a gradient or an asymmetry that the structure's symmetry forbids.", "The remaining notes are on the crystal's structure and ground state.", "The magnetic orders were compared without spin–orbit coupling, which is strong on Rh, and can change which is lowest.", "r²SCAN can give a metal moments that are too large, or that the real one lacks, and can choose the wrong order."], "caution": "Some of these results are doubtful; see the notes after them.", "structure": {"cell": {"a": 9.218, "b": 5.527, "c": 9.585}, "sites": [["Rh", "2a", 0, 0, 0], ["Pd", "2a", 0, 0, 0.4995], ["Pt", "2b", 0.5, 0, 0.1668], ["Pt", "2b", 0.5, 0, 0.6671], ["Pt", "4c", 0.2461, 0, 0.8343], ["Pt", "4c", 0.2494, 0, 0.3337], ["Pt", "4d", 0, 0.2499, 0.2494], ["Pt", "4e", 0.5, 0.2498, 0.917], ["Pt", "8f", 0.2472, 0.2492, 0.0834]], "relaxed_in": "r²SCAN", "starting_structure": "a calculated one from the Alexandria database"}, "values": {"sites": null}, "ground_state": {"method": "r²SCAN", "program": "dft", "energy_above_hull_meV_per_atom": 41, "magnetic_order": "ferromagnetic"}, "notes_on_the_results": {"notes": ["The gradients are for atoms at rest. Vzz is the tensor's principal value of largest size, in 10²¹ V/m², and η its asymmetry. A site's number counts its element's sites in the structure's order. None is given as a value, since a gradient at Pt didn't settle.", "The gradient at Pt1 didn't settle, since its Vzz of about −0.36 changes by 0.35 on a coarser mesh of k-points.", "At Pt2, Vzz = −1.45 along a and η = 0.34. A coarser mesh of k-points changes it by 21%.", "At Pt3, Vzz = +1.39 at 38° to its shortest bond (to Pt) and η = 0.57. A coarser mesh of k-points changes it by 20%.", "At Pt4, Vzz = −1.39 at 86° to its shortest bond (to Pt) and η = 0.06. A coarser mesh of k-points changes it by 18%.", "At Pt5, Vzz = +1.93 towards a neighbouring Rh and η = 0.12. A coarser mesh of k-points changes it by 14%.", "The gradient at Pt6 didn't settle, since its Vzz of about +0.36 changes by 0.30 on a coarser mesh of k-points.", "At Pt7, Vzz = +1.49 at 34° to its shortest bond (to Pt) and η = 0.38. A coarser mesh of k-points changes it by 19%.", "By Löwdin's projections, Pt2's d orbitals hold 8.96 electrons, and dxy + dx²−y² − (dxz + dyz)/2 − dz² is −0.08, with z along the axis of Vzz; Pt5's d orbitals hold 8.93 electrons, and dxy + dx²−y² − (dxz + dyz)/2 − dz² is +0.01, with z along the axis of Vzz; Pt7's d orbitals hold 8.94 electrons, and dxy + dx²−y² − (dxz + dyz)/2 − dz² is +0.04, with z along the axis of Vzz. These counts move charge from anions to cations, so they compare only between sites with like neighbours, and to about 0.03 electron. A positive imbalance makes Vzz more positive, but uneven p orbitals, which aren't counted, often outweigh it.", "Vzz at other sites: Rh +1.66, Pd +1.20.", "At another element's site that isn't called unsure, a coarser mesh of k-points may change the gradient by up to a quarter, or by 0.04 × 10²¹ V/m² where it is small."]}, "run_times": {"this_property": ["r²SCAN single point with electric field gradients, 2 runs (16 atoms, spin-polarised, 800 eV cutoff): 6.3 min (384 k-points) and 13 min (768 k-points) on 16 vCPUs (Intel Xeon).", "r²SCAN single point (16 atoms, 960 k-points, spin-polarised): 9.1 min on 16 vCPUs (Intel Xeon).", "Together these used 7.7 vCPU-hours."]}}